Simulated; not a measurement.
{"material": "amorphous As₃₆Se₆₄", "family": "selector and phase-change alloys", "design": {"base": "Se", "second": "As", "second_percent": 36, "third": null, "third_percent": 0, "fourth": null, "fourth_percent": 0}, "nominal_atomic_percent": {"As": 36.0, "Se": 64.0}, "method": "One cell of this glass, which learned potentials quenched from the melt and DFT then relaxed. One cell's values scatter about the glass's. The melts were cooled under a load, which was chosen to bring six trial glasses near their measured densities. So fast a quench leaves more disorder than a real glass has, and the composition may really crystallise or unmix. VASP then calculated the cells in r²SCAN+rVV10 at one k-point, without spin. A learned potential proposes how the ions follow a strain or a field, and directions in which it slides are pinned. That can leave one cell's modulus a fifth too high. The moduli are Voigt's averages, an upper bound. Neighbours are counted within 0.4 Å of the sum of their covalent radii but not across four-membered rings, and their means are over the atoms. The mean bond length averages each kind of bond's median. The formation energy is from the elements' crystals and molecules, with no correction. The electrons' responses are plain r²SCAN's. The spectrum is of independent electrons on a finer mesh, with the empty bands raised by HSE06's shift. Tauc's line is fitted where α is 100,000 to 400,000 per cm. The index is at 1550 nm, from that spectrum alone. The index leaves out the defects' absorption, below the Tauc gap or under 0.25 eV in r²SCAN. A nearly gapless cell's index can be a fifth from the others'.", "check_against_measurements": {"summary": "Against measurements on chalcogenide films and glasses, this method's mean error, and its root-mean-square error in a change, were: density 3% low and 4% (32 cases, and 1 with no value); Young's modulus 14% low and 20% (32 cases); index 7% high and 11% (18 cases); dielectric constant κ 4% high and 24% (8 cases, and 2 with no value); Tauc gap 22% low and 29% (27 cases). Over amorphous materials of all sorts, they were 1% high and 2% for 50 bond lengths, and 1% high and 13% for 53 coordination numbers. Between like materials the Tauc gap did no better than predicting no change. There were too few cases to judge dielectric constant κ. No formation energy or thermal conductivity was compared.", "properties": {"density": {"bar": "met", "least_change_taken_as_resolved": "10%"}, "Young's modulus": {"bar": "missed, with an error in a change of 20%, against a bar of 13% and 44% for predicting no change", "least_change_taken_as_resolved": "22%"}, "refractive index": {"bar": "missed, with an error in a change of 11%, against a bar of 3.5% and 22% for predicting no change", "least_change_taken_as_resolved": "13%"}, "mean bond length": {"bar": "missed, with an error in a change of 2.7% among films, against a bar of 2% and 22% for predicting no change", "least_change_taken_as_resolved": "4%"}, "mean coordination number": {"bar": "missed, with an error in a change of 13% (15% among films), against a bar of 10% and 69% for predicting no change", "least_change_taken_as_resolved": "17%"}}, "failed": {"Tauc gap, between like materials": "an error in a change of 29%, against a bar of 9% and 24% for predicting no change"}}, "atoms_in_the_cell": {"As": 36, "Se": 64}, "density_g_per_cm3": 4.49, "youngs_modulus_gpa": 15.755, "mean_coordination": 2.36, "mean_bond_length_angstrom": 2.423, "formation_energy_ev_per_atom": -0.027, "static_dielectric_constant": 10.401, "refractive_index": 2.858, "tauc_gap_ev": 1.522, "bulk_modulus_gpa": 13.752, "shear_modulus_gpa": 6.018, "electronic_dielectric_constant": 7.914, "hse06_gap_between_levels_at_gamma_ev": 1.782, "failures": [], "structure_from_the_learned_potential": {"cubic_cell_side_angstrom": 14.253, "positions_angstrom": {"As": [[11.078, 4.795, 4.192], [7.388, 3.953, 0.753], [12.909, 12.218, 9.341], [7.775, 0.638, 11.405], [4.256, 13.975, 11.099], [8.708, 10.385, 6.082], [0.199, 10.62, 1.302], [11.391, 9.204, 8.237], [1.752, 11.629, 4.321], [4.7, 5.668, 2.265], [5.909, 13.225, 2.812], [5.522, 4.116, 9.348], [3.208, 9.015, 9.075], [11.092, 1.934, 12.346], [7.664, 1.321, 4.41], [3.134, 10.136, 5.864], [8.848, 3.752, 10.25], [3.605, 11.992, 0.123], [2.334, 5.313, 13.376], [1.277, 4.668, 8.078], [0.939, 1.154, 10.009], [12.222, 13.38, 0.342], [7.185, 12.59, 14.138], [0.193, 7.704, 6.951], [5.581, 8.644, 3.998], [4.862, 2.685, 6.177], [8.808, 9.828, 2.255], [7.221, 7.258, 0.126], [0.434, 11.125, 10.736], [1.146, 0.368, 6.624], [13.923, 7.063, 1.058], [1.069, 3.739, 2.067], [12.044, 1.491, 3.066], [8.637, 9.653, 10.516], [5.169, 10.245, 11.35], [11.635, 10.321, 12.491]], "Se": [[11.57, 7.716, 0.624], [0.921, 6.835, 9.087], [5.599, 1.473, 12.146], [11.193, 9.283, 2.414], [7.567, 5.349, 9.019], [2.236, 5.849, 2.318], [2.058, 0.258, 11.954], [7.234, 0.845, 2.072], [10.032, 8.553, 12.129], [13.405, 9.195, 11.353], [5.292, 10.853, 5.043], [13.216, 4.868, 1.815], [8.743, 11.586, 3.93], [10.728, 5.097, 10.84], [6.596, 3.483, 4.742], [11.791, 1.215, 5.439], [7.344, 5.291, 12.991], [9.193, 11.369, 0.415], [10.026, 2.679, 8.41], [4.984, 3.643, 1.053], [0.248, 13.037, 1.149], [9.285, 13.572, 8.353], [12.736, 1.426, 14.04], [11.028, 10.739, 6.367], [0.247, 6.54, 13.037], [3.119, 8.934, 11.498], [7.726, 12.002, 7.689], [7.867, 5.939, 2.092], [12.617, 3.429, 5.55], [0.181, 12.556, 5.937], [14.08, 3.144, 10.893], [5.683, 10.748, 0.369], [4.853, 10.84, 9.039], [8.235, 1.383, 7.654], [12.091, 7.218, 7.051], [1.189, 10.282, 8.626], [9.157, 8.355, 8.528], [10.108, 2.998, 2.878], [14.244, 10.142, 3.677], [2.548, 4.638, 11.023], [6.688, 8.339, 11.17], [11.023, 4.251, 13.021], [4.843, 7.408, 0.592], [10.992, 13.725, 2.396], [8.825, 7.358, 5.274], [6.498, 7.279, 5.755], [0.703, 5.573, 5.898], [4.502, 4.815, 7.28], [4.331, 0.688, 8.872], [2.774, 3.039, 4.964], [13.034, 0.15, 10.326], [7.485, 12.499, 11.735], [2.905, 13.369, 7.806], [1.615, 3.136, 14.039], [9.454, 5.143, 5.927], [3.327, 8.048, 4.638], [3.845, 13.839, 1.654], [13.398, 3.58, 8.658], [5.733, 14.175, 5.028], [10.936, 11.851, 10.675], [9.007, 1.166, 13.419], [2.081, 0.87, 4.467], [4.525, 5.901, 10.596], [2.58, 10.193, 1.372]]}}, "structure_relaxed_by_dft": {"cubic_cell_side_angstrom": 14.206, "positions_angstrom": {"As": [[11.071, 4.786, 4.164], [7.472, 3.997, 0.712], [12.791, 12.075, 9.496], [7.678, 0.735, 11.407], [4.22, 13.875, 11.102], [8.677, 10.392, 6.003], [0.16, 10.561, 1.398], [11.31, 9.442, 8.202], [1.702, 11.544, 4.426], [4.755, 5.599, 2.274], [5.776, 13.239, 2.721], [5.581, 4.174, 9.286], [3.174, 8.934, 9.094], [11.0, 1.867, 12.285], [7.658, 1.27, 4.39], [3.114, 10.02, 5.923], [8.926, 3.72, 10.081], [3.458, 11.905, 0.106], [2.414, 5.27, 13.312], [1.197, 4.731, 7.901], [0.977, 1.187, 9.932], [12.142, 13.233, 0.361], [7.055, 12.54, 14.026], [0.184, 7.858, 6.928], [5.639, 8.678, 3.993], [4.833, 2.686, 6.156], [8.774, 9.714, 2.128], [7.202, 7.319, 0.173], [0.417, 11.003, 10.88], [1.224, 0.375, 6.637], [13.928, 6.997, 1.144], [1.18, 3.59, 1.941], [12.026, 1.407, 3.064], [8.666, 9.619, 10.677], [5.186, 10.232, 11.337], [11.675, 10.084, 12.624]], "Se": [[11.539, 7.557, 0.691], [0.863, 6.868, 9.035], [5.488, 1.472, 12.188], [11.196, 9.322, 2.301], [7.639, 5.411, 8.972], [2.281, 5.717, 2.272], [1.951, 0.105, 11.854], [7.192, 0.844, 2.038], [10.027, 8.355, 12.186], [13.24, 9.059, 11.158], [5.216, 10.85, 5.054], [13.271, 4.759, 1.804], [8.532, 11.469, 3.776], [10.833, 4.991, 10.77], [6.673, 3.465, 4.84], [11.78, 1.217, 5.44], [7.399, 5.397, 12.941], [9.057, 11.274, 0.265], [10.017, 2.647, 8.172], [5.044, 3.63, 0.989], [0.218, 12.978, 1.206], [9.023, 13.452, 8.448], [12.664, 1.309, 13.957], [10.922, 11.004, 6.337], [0.364, 6.598, 13.049], [3.137, 8.889, 11.525], [7.514, 12.012, 7.507], [7.841, 5.928, 2.122], [12.678, 3.401, 5.455], [0.135, 12.554, 6.004], [14.026, 3.175, 10.775], [5.564, 10.679, 0.292], [4.885, 10.698, 8.992], [8.164, 1.361, 7.607], [12.02, 7.455, 7.028], [1.172, 10.31, 8.712], [9.109, 8.499, 8.545], [10.14, 2.99, 2.815], [14.146, 10.055, 3.775], [2.56, 4.702, 10.928], [6.714, 8.298, 11.227], [10.954, 4.186, 12.978], [4.818, 7.408, 0.638], [10.92, 13.597, 2.421], [8.929, 7.391, 5.37], [6.578, 7.331, 5.767], [0.567, 5.734, 5.787], [4.499, 4.832, 7.239], [4.35, 0.619, 8.864], [2.771, 3.017, 4.894], [12.979, 0.213, 10.016], [7.392, 12.539, 11.597], [2.946, 13.252, 7.77], [1.643, 3.063, 13.834], [9.513, 5.153, 5.966], [3.408, 7.974, 4.649], [3.747, 13.854, 1.487], [13.314, 3.603, 8.532], [5.676, 14.144, 4.968], [10.963, 11.894, 11.075], [8.99, 1.066, 13.429], [2.114, 0.822, 4.445], [4.561, 5.949, 10.528], [2.538, 10.185, 1.543]]}}, "run_times": ["melt and quench on a learned NEP in LAMMPS, and an anneal on PET-MAD-S 1.6, 6 runs (100 atoms): 827 to 885 s each on 4 vCPUs (AMD EPYC, Intel Xeon).", "r²SCAN+rVV10 relaxation in VASP, 6 runs (100 atoms): 486 to 1,568 s each on 16 vCPUs (AMD EPYC).", "r²SCAN response to a field in VASP, 4 runs (100 atoms): 965 to 2,061 s each on 16 vCPUs (AMD EPYC).", "r²SCAN+rVV10 force constants in VASP, 4 runs (100 atoms): 371 to 847 s each on 16 vCPUs (AMD EPYC, Intel Xeon).", "r²SCAN+rVV10 elastic constants in VASP, 6 runs (100 atoms): 605 to 753 s each on 16 vCPUs (AMD EPYC, Intel Xeon).", "HSE06 levels in VASP, 4 runs (100 atoms): 133 to 297 s each on 16 vCPUs (AMD EPYC).", "r²SCAN optical spectrum in VASP, 4 runs (100 atoms): 310 to 749 s each on 16 vCPUs (AMD EPYC, Intel Xeon)."]}